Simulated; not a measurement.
{"molecule": "BHF2", "what": "The cross section and rate for the ionisation of difluoroborane by electrons, with its polarisability, in the gas", "formula": "HBF2", "about": "Each species is calculated as one molecule in vacuum, in its lowest form found. Molecules are chosen to fill series, and some have never been made.", "series": ["The ions of MHF2, in the gas", "The ions of BF2X, in the gas", "The ions of BHX2, in the gas", "The ions of BH₃₋ₙFₙ, in the gas", "The ions of BHFₙ, in the gas"], "method": {"structure": "The lowest form found of the neutral, a singlet, from starts that the learned potential OrbMol-v2 proposed. It was relaxed in ωB97X-D3(BJ), in PySCF.", "cross_section": "The binary-encounter-Bethe (BEB) model of Kim and Rudd (Phys. Rev. A 50, 3954), a formula with no fitted constant, on the binding and kinetic energies of Hartree–Fock orbitals from PySCF 2.15.1. Those are in def2-TZVP. The level with the largest share (96%) of the orbital that ωB97X-D3(BJ)'s ion lacks is moved to ωB97M-V's vertical ionisation energy, as is any that lies above that, and the others keep Hartree–Fock's energies, which are often too deep. The rates depend strongly on those levels, so they're rougher than the peak. It's the total over all the ions that a collision gives, but leaves out excitation followed by autoionisation. Orbitals of like energies are listed together.", "on_G₀W₀'s_levels": "The same sum, on ωB97X-D3(BJ)'s orbitals in that basis, with their binding energies from PySCF's G₀W₀ (density-fitted, by analytic continuation), and with no level moved. Each estimates a band of the photoelectron spectrum, without spin–orbit coupling, though beyond about 20 eV a real band often breaks up into satellites. Levels that DFT puts deeper than 40 eV only keep DFT's energies, and are marked so. A level's make-up is Löwdin's, in the free atoms' orbitals.", "dipole_and_polarisability": "ωB97M-V without its VV10 term, in PySCF, with all electrons in x2c-TZVPPall and diffuse functions. The polarisability is the electronic part alone, from the dipole in small static fields."}, "checks_against_measurements": ["On 13 measured peak cross sections of main-group molecules (etchants, CO2 and halides of Si, Ga, Ge and Sn), BEB on Hartree–Fock's levels is off by a mean of 1.54 Å² (20.6%), and it misses the limits that were set beforehand (20% in values, 50% in their differences, and 85% of those with the right sign). Its mean signed error is -9.8%, and its largest is 3.71 Å². Its differences between related molecules are 38% off, and 10 of the 11 that are clearly not zero have the right sign. On those 13, BEB on G₀W₀'s levels is off by 22.7%, and misses the limits too. On 7 more (alcohols, oxides of nitrogen and C2H2), which are too few to judge, the two are off by 12.5% and 20.6%, or 16.1% and 19.5% with a rough value for SiMe4.", "The rates, and the cross sections away from the peak, aren't checked.", "On 240 measured photoelectron bands up to 20 eV, of 50 small closed-shell molecules with no metal (matched in order), G₀W₀ is off by a mean of 0.24 eV (1.6%) and at most 1.0 eV, which passes the limit of 3% that was set beforehand. On 58 measured first bands of closed shells, many with heavy atoms, G₀W₀ is off by a mean of 0.15 eV (1.3%) and at most 0.5 eV, which passes the limit of 3% that was set beforehand. Radicals' aren't checked.", "On 16 measured polarisabilities (of hydrides, halides, three metallocenes and OsO4), ωB97M-V is off by a mean of 0.31 Å³ (3.6%), which passes the limit of 6% that was set beforehand, as do its trends. It had no case like this one, so this counts as unchecked."], "vertical_ionisation_energy_eV": {"ωB97M-V": 14.21, "PBE0-D3(BJ)": 14.02, "r²SCAN-D4": 13.74, "B2GP-PLYP-D3(BJ)": 14.29, "CCSD(T)": 14.49}, "Hartree–Fock_orbitals_[binding_eV,kinetic_eV,electrons]": [[15.3, 43.4, 2, "moved to the ionisation energy"], [18.0, 87.9, 4], [19.5, 75.4, 2], [20.3, 65.8, 2], [20.9, 81.6, 2], [22.6, 78.6, 2], [44.5, 103.2, 4], [210.1, 296.7, 2], [716.2, 1013.3, 4]], "BEB_cross_section_Å²": {"15 eV": 0.0369, "20 eV": 0.35, "30 eV": 1.51, "50 eV": 2.83, "70 eV": 3.41, "100 eV": 3.67, "200 eV": 3.37, "500 eV": 2.23, "1000 eV": 1.42}, "its_peak": {"eV": 112, "Å²": 3.69}, "BEB_rate_coefficient_for_Maxwellian_electrons_m³_per_s": {"kT = 2 eV": {"value": 8e-18, "with_the_methods'_highest_and_lowest_ionisation_energies": [7e-18, 1e-17]}, "kT = 3 eV": {"value": 1.4e-16, "with_the_methods'_highest_and_lowest_ionisation_energies": [1.2e-16, 1.6e-16]}, "kT = 5 eV": {"value": 1.6e-15, "with_the_methods'_highest_and_lowest_ionisation_energies": [1.6e-15, 1.8e-15]}, "kT = 10 eV": {"value": 1.4e-14, "with_the_methods'_highest_and_lowest_ionisation_energies": [1.4e-14, 1.5e-14]}}, "on_G₀W₀'s_levels": {"G₀W₀_levels_[binding_eV,kinetic_eV,electrons,make-up]": [[14.5, 53.1, 2, "43% F 2p, 37% H 1s"], [16.2, 89.6, 4, "100% F 2p"], [17.8, 73.6, 2, "84% F 2p"], [18.5, 58.5, 2, "62% F 2p"], [19.1, 83.2, 2, "90% F 2p"], [20.7, 79.2, 2, "76% F 2p"], [38.4, 106.6, 2, "84% F 2s"], [39.2, 100.9, 2, "80% F 2s"], [189.4, 296.2, 2, "99% B 1s", "DFT's"], [674.5, 1012.8, 4, "100% F 1s", "DFT's"]], "BEB_cross_section_Å²": {"15 eV": 0.0189, "20 eV": 0.478, "30 eV": 1.81, "50 eV": 3.25, "70 eV": 3.85, "100 eV": 4.12, "200 eV": 3.75, "500 eV": 2.47, "1000 eV": 1.57}, "its_peak": {"eV": 110, "Å²": 4.13}, "BEB_rate_coefficient_for_Maxwellian_electrons_m³_per_s": {"kT = 2 eV": 8.8e-18, "kT = 3 eV": 1.6e-16, "kT = 5 eV": 2e-15, "kT = 10 eV": 1.7e-14}, "agreement": "Its first level, at 14.51 eV, is 2% above ωB97M-V's vertical ionisation energy. Its peak is 12% above that on Hartree–Fock's levels, and its rate at kT = 3 eV is 19% above theirs."}, "in_ωB97M-V": {"dipole_moment_D": 0.92, "mean_polarisability_Å³": 2.48}, "atoms_in_ωB97X-D3(BJ)_Å": "B 0.000 0.000 0.000; H 0.320 -0.722 -0.892; F -0.023 1.311 -0.160; F -0.343 -0.486 1.179", "run_times": ["ωB97X-D3(BJ) relaxations of a neutral species, with its vibrations, and its single points in four functionals and with spin–orbit coupling, and its ions at that structure, its Hartree–Fock orbitals and its dipole in small fields, in PySCF (4 atoms): 51 s on 4 vCPUs (AMD EPYC).", "ωB97X-D3(BJ) single points of a neutral and its cation, with the neutral's Hartree–Fock orbitals and G0W0 levels, in PySCF (4 atoms): 13 s on 4 vCPUs (Intel Xeon)."]}